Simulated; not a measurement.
{"series": "Core levels after adsorption of tBuCOOH on the metals, nitrides and oxides that meet in selective deposition", "what_changes": "the surface", "about": "These values are gathered from the members' own records, and the series may have further members that aren't given here. A pair of members is compared in the methods that have both. The methods disagree on it if two put it in opposite orders, each by more than any stated margin, and it's otherwise too close to tell if one is within that margin. Signs are counted likewise. A percentage is null where the mean size is within the margin. Agreement between methods doesn't show that they're right.", "quantities": [{"quantity": "O 1s binding energy from the Fermi level, in eV", "methods_and_checks": ["Plane-wave PAW DFT in VASP 6.6.1, as the difference of total energies with and without a core hole, corrected on a surface for the hole's periodic images. Each functional takes the same structure, which r²SCAN+rVV10 in our DFT code relaxed, mostly from a learned potential's proposal. Each element's binding energies are tied to one measured line, so the functionals' agreement on their size shows little, and it's their changes between members that test them. The runs have a frozen core, and on our test molecules r²SCAN's 2p shifts of Al, Si, P and S were on average 6 to 7% larger than all-electron PySCF's, by up to 0.6 eV, and some metals' were off by as large a share or more. A small shift whose initial- and final-state parts nearly cancel can be off by a larger one. A member with unlike atoms of an element gives the sort that its note names. Unless the quantity names an element, that atom can be of another element from one member to the next, as the one that binds comes first. Outside metals each face has its own zero, its vacuum level, so a change of binding energy between faces includes that of their potentials, and spectra wouldn't show it as it stands. Members can differ in their site and coverage, and their own records have the known errors."], "members": [{"member": "bare Cu(111)", "note": "1s of O in tBuCOOH, bonded to C, and to Cu of the surface; its sort is unchecked against measurements", "r²SCAN": 532.12, "RPBE": 532.0, "PBEsol": 532.08}, {"member": "bare Co(0001)", "note": "1s of O in tBuCOOH, bonded to C, and to 2 Co of the surface; its sort is unchecked against measurements", "r²SCAN": 532.62, "RPBE": 532.56, "PBEsol": 532.72}, {"member": "bare Ru(0001)", "note": "1s of O in tBuCOOH, bonded to C, and to Ru of the surface; its sort is unchecked against measurements", "r²SCAN": 532.2, "RPBE": 532.09, "PBEsol": 532.19}, {"member": "Ru(0001), with a quarter layer of O in hcp hollows (2×2)", "note": "1s of O in tBuCOOH, bonded to C, and to Ru of the surface; its sort is unchecked against measurements", "r²SCAN": 532.06, "RPBE": 531.97, "PBEsol": 532.08}, {"member": "bare Mo(110)", "note": "1s of O in tBuCOOH, bonded to C, and to 3 Mo of the surface; its sort is unchecked against measurements", "r²SCAN": 531.8, "RPBE": 531.81, "PBEsol": 532.03}, {"member": "Mo(110), with half a layer of O in threefold hollows (2×1)", "note": "1s of O in tBuCOOH, bonded to C, and to 2 Mo of the surface; its sort is unchecked against measurements", "r²SCAN": 532.68, "RPBE": 532.55, "PBEsol": 532.7}, {"member": "bare TiN(100)", "note": "1s of O in tBuCOOH, bonded to C, and to Ti of the surface; its own record has a doubt; its sort is unchecked against measurements. With a hole in every cell the work function is under 2 eV, so the species probably draws too many electrons.", "r²SCAN": 531.33, "RPBE": 531.22, "PBEsol": 531.35}], "agreement": {"margin": 0.1, "all methods": {"on_each_member's_sign": {"agree": 7, "disagree": 0}, "on_each_pair's_order": {"agree": 16, "disagree": 0, "too_close_to_tell": 5}}, "RPBE against r²SCAN": {"on_each_member's_sign": {"agree": 7, "disagree": 0}, "on_each_pair's_order": {"agree": 18, "disagree": 0, "too_close_to_tell": 3}, "mean_difference": -0.0871, "mean_absolute_difference_as_percent_of_the_mean_size": 0.0, "mean_absolute_difference_in_changes_between_members_as_percent_of_their_mean_size": 9.6}, "PBEsol against r²SCAN": {"on_each_member's_sign": {"agree": 7, "disagree": 0}, "on_each_pair's_order": {"agree": 16, "disagree": 0, "too_close_to_tell": 5}, "mean_difference": 0.0486, "mean_absolute_difference_as_percent_of_the_mean_size": 0.0, "mean_absolute_difference_in_changes_between_members_as_percent_of_their_mean_size": 17.7}}}, {"quantity": "shift from free tBuCOOH's O bonded to C, in eV", "methods_and_checks": ["Plane-wave PAW DFT in VASP 6.6.1, as the difference of total energies with and without a core hole, corrected on a surface for the hole's periodic images. Each functional takes the same structure, which r²SCAN+rVV10 in our DFT code relaxed, mostly from a learned potential's proposal. Each element's binding energies are tied to one measured line, so the functionals' agreement on their size shows little, and it's their changes between members that test them. The runs have a frozen core, and on our test molecules r²SCAN's 2p shifts of Al, Si, P and S were on average 6 to 7% larger than all-electron PySCF's, by up to 0.6 eV, and some metals' were off by as large a share or more. A small shift whose initial- and final-state parts nearly cancel can be off by a larger one. A member with unlike atoms of an element gives the sort that its note names. Unless the quantity names an element, that atom can be of another element from one member to the next, as the one that binds comes first. Outside metals each face has its own zero, its vacuum level, so a change of binding energy between faces includes that of their potentials, and spectra wouldn't show it as it stands. Members can differ in their site and coverage, and their own records have the known errors."], "members": [{"member": "bare Cu(111)", "note": "1s of O in tBuCOOH, bonded to C, and to Cu of the surface; counted from free tBuCOOH's O bonded to C; its sort is unchecked against measurements", "r²SCAN": -0.87, "RPBE": -1.12, "PBEsol": -0.91}, {"member": "bare Co(0001)", "note": "1s of O in tBuCOOH, bonded to C, and to 2 Co of the surface; counted from free tBuCOOH's O bonded to C; its sort is unchecked against measurements", "r²SCAN": -0.21, "RPBE": -0.39, "PBEsol": -0.09}, {"member": "bare Ru(0001)", "note": "1s of O in tBuCOOH, bonded to C, and to Ru of the surface; counted from free tBuCOOH's O bonded to C; its sort is unchecked against measurements", "r²SCAN": -0.59, "RPBE": -0.77, "PBEsol": -0.55}, {"member": "Ru(0001), with a quarter layer of O in hcp hollows (2×2)", "note": "1s of O in tBuCOOH, bonded to C, and to Ru of the surface; counted from free tBuCOOH's O bonded to C; its sort is unchecked against measurements", "r²SCAN": -0.57, "RPBE": -0.74, "PBEsol": -0.53}, {"member": "bare Mo(110)", "note": "1s of O in tBuCOOH, bonded to C, and to 3 Mo of the surface; counted from free tBuCOOH's O bonded to C; its sort is unchecked against measurements", "PBEsol": -1.14}, {"member": "Mo(110), with half a layer of O in threefold hollows (2×1)", "note": "1s of O in tBuCOOH, bonded to C, and to 2 Mo of the surface; counted from free tBuCOOH's O bonded to C; its sort is unchecked against measurements", "r²SCAN": -0.06, "RPBE": -0.27, "PBEsol": -0.05}, {"member": "bare TiN(100)", "note": "1s of O in tBuCOOH, bonded to C, and to Ti of the surface; counted from free tBuCOOH's O bonded to C; its own record has a doubt; its sort is unchecked against measurements. With a hole in every cell the work function is under 2 eV, so the species probably draws too many electrons.", "RPBE": -3.88, "PBEsol": -3.66}, {"member": "β-Si₃N₄(0001) with 6.0 NH₂ and 6.0 NH per nm²", "note": "1s of O in tBuCOOH (which has no bond to the surface), bonded to C; counted from free tBuCOOH's O bonded to C; its sort is unchecked against measurements", "r²SCAN": -2.2, "HSE06": -2.23, "PBEsol": -2.22}, {"member": "hydroxylated α-Al₂O₃(0001), with 15.3 bridging OH per nm²", "note": "1s of O in tBuCOOH (which has no bond to the surface), bonded to C; counted from free tBuCOOH's O bonded to C", "r²SCAN": -1.46, "HSE06": -1.49, "PBEsol": -1.48}, {"member": "hydroxylated monoclinic HfO₂(-111), with 2.3 terminal OH and 2.3 bridging OH per nm²", "note": "1s of O in tBuCOOH, bonded to C, and to Hf of the surface; counted from free tBuCOOH's O bonded to C; its sort is unchecked against measurements", "r²SCAN": -0.56, "HSE06": -0.59, "PBEsol": -0.62}, {"member": "amorphous SiO₂ with 4.1 OH per nm²", "note": "1s of O in tBuCOOH (which has no bond to the surface), bonded to C; counted from free tBuCOOH's O bonded to C; its sort is unchecked against measurements", "r²SCAN": 0.27, "HSE06": 0.25, "PBEsol": 0.23}, {"member": "α-cristobalite SiO₂(101) with 4.9 single silanols per nm²", "note": "1s of O in tBuCOOH (which has no bond to the surface), bonded to C; counted from free tBuCOOH's O bonded to C; its sort is unchecked against measurements", "r²SCAN": 0.17, "HSE06": 0.15, "PBEsol": 0.14}, {"member": "α-cristobalite SiO₂(101) with 2.4 OSiMe₃ and 2.4 OH per nm²", "note": "1s of O in tBuCOOH (which has no bond to the surface), bonded to C; counted from free tBuCOOH's O bonded to C; its sort is unchecked against measurements", "r²SCAN": -0.92, "HSE06": -0.93, "PBEsol": -0.96}]}, {"quantity": "C 1s binding energy from the Fermi level, in eV", "methods_and_checks": ["Plane-wave PAW DFT in VASP 6.6.1, as the difference of total energies with and without a core hole, corrected on a surface for the hole's periodic images. Each functional takes the same structure, which r²SCAN+rVV10 in our DFT code relaxed, mostly from a learned potential's proposal. Each element's binding energies are tied to one measured line, so the functionals' agreement on their size shows little, and it's their changes between members that test them. The runs have a frozen core, and on our test molecules r²SCAN's 2p shifts of Al, Si, P and S were on average 6 to 7% larger than all-electron PySCF's, by up to 0.6 eV, and some metals' were off by as large a share or more. A small shift whose initial- and final-state parts nearly cancel can be off by a larger one. A member with unlike atoms of an element gives the sort that its note names. Unless the quantity names an element, that atom can be of another element from one member to the next, as the one that binds comes first. Outside metals each face has its own zero, its vacuum level, so a change of binding energy between faces includes that of their potentials, and spectra wouldn't show it as it stands. Members can differ in their site and coverage, and their own records have the known errors."], "members": [{"member": "bare Cu(111)", "note": "1s of C in tBuCOOH, bonded to 2 O and C; its sort is unchecked against measurements", "r²SCAN": 287.57, "RPBE": 287.35, "PBEsol": 287.47}, {"member": "bare Co(0001)", "note": "1s of C in tBuCOOH, bonded to 2 O and C; its sort is unchecked against measurements", "r²SCAN": 287.28, "RPBE": 287.16, "PBEsol": 287.34}, {"member": "bare Ru(0001)", "note": "1s of C in tBuCOOH, bonded to 2 O and C; its sort is unchecked against measurements", "r²SCAN": 287.39, "RPBE": 287.18, "PBEsol": 287.29}, {"member": "Ru(0001), with a quarter layer of O in hcp hollows (2×2)", "note": "1s of C in tBuCOOH, bonded to 2 O and C; its sort is unchecked against measurements", "r²SCAN": 287.45, "RPBE": 287.24, "PBEsol": 287.35}, {"member": "bare Mo(110)", "note": "1s of C in tBuCOOH, bonded to 2 O and C, and to Mo of the surface; its sort is unchecked against measurements", "r²SCAN": 286.43, "RPBE": 286.41, "PBEsol": 286.57}, {"member": "Mo(110), with half a layer of O in threefold hollows (2×1)", "note": "1s of C in tBuCOOH, bonded to 2 O and C; its sort is unchecked against measurements", "r²SCAN": 287.52, "RPBE": 287.3, "PBEsol": 287.45}, {"member": "bare TiN(100)", "note": "1s of C in tBuCOOH, bonded to 2 O and C, and to N of the surface; its own record has a doubt; its sort is unchecked against measurements. With a hole in every cell the work function is under 2 eV, so the species probably draws too many electrons.", "r²SCAN": 288.58, "RPBE": 288.37, "PBEsol": 288.44}], "agreement": {"margin": 0.1, "all methods": {"on_each_member's_sign": {"agree": 7, "disagree": 0}, "on_each_pair's_order": {"agree": 16, "disagree": 0, "too_close_to_tell": 5}}, "RPBE against r²SCAN": {"on_each_member's_sign": {"agree": 7, "disagree": 0}, "on_each_pair's_order": {"agree": 16, "disagree": 0, "too_close_to_tell": 5}, "mean_difference": -0.173, "mean_absolute_difference_as_percent_of_the_mean_size": 0.1, "mean_absolute_difference_in_changes_between_members_as_percent_of_their_mean_size": 11.2}, "PBEsol against r²SCAN": {"on_each_member's_sign": {"agree": 7, "disagree": 0}, "on_each_pair's_order": {"agree": 16, "disagree": 0, "too_close_to_tell": 5}, "mean_difference": -0.0443, "mean_absolute_difference_as_percent_of_the_mean_size": 0.0, "mean_absolute_difference_in_changes_between_members_as_percent_of_their_mean_size": 16.6}}}, {"quantity": "shift from free tBuCOOH's C bonded to 2 O and C, in eV", "methods_and_checks": ["Plane-wave PAW DFT in VASP 6.6.1, as the difference of total energies with and without a core hole, corrected on a surface for the hole's periodic images. Each functional takes the same structure, which r²SCAN+rVV10 in our DFT code relaxed, mostly from a learned potential's proposal. Each element's binding energies are tied to one measured line, so the functionals' agreement on their size shows little, and it's their changes between members that test them. The runs have a frozen core, and on our test molecules r²SCAN's 2p shifts of Al, Si, P and S were on average 6 to 7% larger than all-electron PySCF's, by up to 0.6 eV, and some metals' were off by as large a share or more. A small shift whose initial- and final-state parts nearly cancel can be off by a larger one. A member with unlike atoms of an element gives the sort that its note names. Unless the quantity names an element, that atom can be of another element from one member to the next, as the one that binds comes first. Outside metals each face has its own zero, its vacuum level, so a change of binding energy between faces includes that of their potentials, and spectra wouldn't show it as it stands. Members can differ in their site and coverage, and their own records have the known errors."], "members": [{"member": "bare Cu(111)", "note": "1s of C in tBuCOOH, bonded to 2 O and C; counted from free tBuCOOH's C bonded to 2 O and C; its sort is unchecked against measurements", "r²SCAN": -2.16, "RPBE": -2.34}, {"member": "bare Co(0001)", "note": "1s of C in tBuCOOH, bonded to 2 O and C; counted from free tBuCOOH's C bonded to 2 O and C; its sort is unchecked against measurements", "r²SCAN": -2.29, "RPBE": -2.35, "PBEsol": -2.07}, {"member": "bare Ru(0001)", "note": "1s of C in tBuCOOH, bonded to 2 O and C; counted from free tBuCOOH's C bonded to 2 O and C; its sort is unchecked against measurements", "r²SCAN": -2.14, "RPBE": -2.26, "PBEsol": -2.04}, {"member": "Ru(0001), with a quarter layer of O in hcp hollows (2×2)", "note": "1s of C in tBuCOOH, bonded to 2 O and C; counted from free tBuCOOH's C bonded to 2 O and C; its sort is unchecked against measurements", "r²SCAN": -1.93, "RPBE": -2.04, "PBEsol": -1.85}, {"member": "bare Mo(110)", "note": "1s of C in tBuCOOH, bonded to 2 O and C, and to Mo of the surface; counted from free tBuCOOH's C bonded to 2 O and C; its sort is unchecked against measurements", "r²SCAN": -3.52, "RPBE": -3.44, "PBEsol": -3.2}, {"member": "Mo(110), with half a layer of O in threefold hollows (2×1)", "note": "1s of C in tBuCOOH, bonded to 2 O and C; counted from free tBuCOOH's C bonded to 2 O and C; its sort is unchecked against measurements", "r²SCAN": -1.97, "RPBE": -2.09, "PBEsol": -1.9}, {"member": "bare TiN(100)", "note": "1s of C in tBuCOOH, bonded to 2 O and C, and to N of the surface; counted from free tBuCOOH's C bonded to 2 O and C; its own record has a doubt; its sort is unchecked against measurements. With a hole in every cell the work function is under 2 eV, so the species probably draws too many electrons.", "r²SCAN": -3.29, "RPBE": -3.31, "PBEsol": -3.16}, {"member": "β-Si₃N₄(0001) with 6.0 NH₂ and 6.0 NH per nm²", "note": "1s of C in tBuCOOH (which has no bond to the surface), bonded to 2 O and C; counted from free tBuCOOH's C bonded to 2 O and C; its own record has a doubt; its sort is unchecked against measurements. Its energy was slow to settle, probably as electrons drifted into a level that the hole pulls down, so every functional's value may include some or all of that transfer. Its values, but for PBEsol's, are from a second start, which stops sooner, with less transfer of electrons, and where a transfer is real the first may be the better.", "PBEsol": -2.16}, {"member": "hydroxylated α-Al₂O₃(0001), with 15.3 bridging OH per nm²", "note": "1s of C in tBuCOOH (which has no bond to the surface), bonded to 2 O and C; counted from free tBuCOOH's C bonded to 2 O and C; its own record has a doubt. Its energy was slow to settle, probably as electrons drifted into a level that the hole pulls down, so every functional's value may include some or all of that transfer. Its values, but for PBEsol's, are from a second start, which stops sooner, with less transfer of electrons, and where a transfer is real the first may be the better.", "HSE06": -1.46, "PBEsol": -1.53}, {"member": "hydroxylated monoclinic HfO₂(-111), with 2.3 terminal OH and 2.3 bridging OH per nm²", "note": "1s of C in tBuCOOH, bonded to 2 O and C; counted from free tBuCOOH's C bonded to 2 O and C; its own record has a doubt; its sort is unchecked against measurements. Its energy was slow to settle, probably as electrons drifted into a level that the hole pulls down, so every functional's value may include some or all of that transfer.", "HSE06": -0.61, "PBEsol": -0.79}, {"member": "amorphous SiO₂ with 4.1 OH per nm²", "note": "1s of C in tBuCOOH (which has no bond to the surface), bonded to 2 O and C; counted from free tBuCOOH's C bonded to 2 O and C; its own record has a doubt; its sort is unchecked against measurements. Its energy was slow to settle, probably as electrons drifted into a level that the hole pulls down, so every functional's value may include some or all of that transfer.", "HSE06": 0.16, "PBEsol": 0.05}, {"member": "α-cristobalite SiO₂(101) with 4.9 single silanols per nm²", "note": "1s of C in tBuCOOH (which has no bond to the surface), bonded to 2 O and C; counted from free tBuCOOH's C bonded to 2 O and C; its sort is unchecked against measurements", "r²SCAN": 0.14, "HSE06": 0.16, "PBEsol": 0.07}, {"member": "α-cristobalite SiO₂(101) with 2.4 OSiMe₃ and 2.4 OH per nm²", "note": "1s of C in tBuCOOH (which has no bond to the surface), bonded to 2 O and C; counted from free tBuCOOH's C bonded to 2 O and C; its sort is unchecked against measurements", "r²SCAN": -0.87, "HSE06": -0.86, "PBEsol": -0.93}]}, {"quantity": "shift from free tBuCOOH's O bonded to H and C, in eV", "methods_and_checks": ["Plane-wave PAW DFT in VASP 6.6.1, as the difference of total energies with and without a core hole, corrected on a surface for the hole's periodic images. Each functional takes the same structure, which r²SCAN+rVV10 in our DFT code relaxed, mostly from a learned potential's proposal. Each element's binding energies are tied to one measured line, so the functionals' agreement on their size shows little, and it's their changes between members that test them. The runs have a frozen core, and on our test molecules r²SCAN's 2p shifts of Al, Si, P and S were on average 6 to 7% larger than all-electron PySCF's, by up to 0.6 eV, and some metals' were off by as large a share or more. A small shift whose initial- and final-state parts nearly cancel can be off by a larger one. A member with unlike atoms of an element gives the sort that its note names. Unless the quantity names an element, that atom can be of another element from one member to the next, as the one that binds comes first. Outside metals each face has its own zero, its vacuum level, so a change of binding energy between faces includes that of their potentials, and spectra wouldn't show it as it stands. Members can differ in their site and coverage, and their own records have the known errors."], "members": [{"member": "bare Cu(111)", "note": "1s of O in tBuCOOH, bonded to H and C; counted from free tBuCOOH's O bonded to H and C; its sort is unchecked against measurements", "r²SCAN": -1.44, "RPBE": -1.63, "PBEsol": -1.49}, {"member": "bare Co(0001)", "note": "1s of O in tBuCOOH, bonded to H and C; counted from free tBuCOOH's O bonded to H and C; its sort is unchecked against measurements", "r²SCAN": -1.21, "PBEsol": -1.21}, {"member": "bare Ru(0001)", "note": "1s of O in tBuCOOH, bonded to H and C; counted from free tBuCOOH's O bonded to H and C; its sort is unchecked against measurements", "r²SCAN": -1.6, "RPBE": -1.74, "PBEsol": -1.59}, {"member": "Ru(0001), with a quarter layer of O in hcp hollows (2×2)", "note": "1s of O in tBuCOOH, bonded to H and C; counted from free tBuCOOH's O bonded to H and C; its sort is unchecked against measurements", "r²SCAN": -1.37, "RPBE": -1.5, "PBEsol": -1.37}, {"member": "bare Mo(110)", "note": "1s of O in tBuCOOH, bonded to H and C, and to Mo of the surface; counted from free tBuCOOH's O bonded to H and C; its sort is unchecked against measurements", "r²SCAN": -1.77, "RPBE": -1.85, "PBEsol": -1.61}, {"member": "Mo(110), with half a layer of O in threefold hollows (2×1)", "note": "1s of O in tBuCOOH, bonded to H and C; counted from free tBuCOOH's O bonded to H and C; its sort is unchecked against measurements", "r²SCAN": -1.49, "RPBE": -1.65, "PBEsol": -1.5}, {"member": "bare TiN(100)", "note": "1s of O in tBuCOOH, bonded to H and C, and to Ti of the surface; counted from free tBuCOOH's O bonded to H and C; its sort is unchecked against measurements", "r²SCAN": -3.91, "RPBE": -4.01, "PBEsol": -3.81}, {"member": "β-Si₃N₄(0001) with 6.0 NH₂ and 6.0 NH per nm²", "note": "1s of O in tBuCOOH (which has no bond to the surface), bonded to H and C; counted from free tBuCOOH's O bonded to H and C; its sort is unchecked against measurements", "r²SCAN": -3.2, "HSE06": -3.23, "PBEsol": -3.21}, {"member": "hydroxylated α-Al₂O₃(0001), with 15.3 bridging OH per nm²", "note": "1s of O in tBuCOOH (which has no bond to the surface), bonded to H and C; counted from free tBuCOOH's O bonded to H and C", "r²SCAN": -2.45, "HSE06": -2.49, "PBEsol": -2.48}, {"member": "hydroxylated monoclinic HfO₂(-111), with 2.3 terminal OH and 2.3 bridging OH per nm²", "note": "1s of O in tBuCOOH, bonded to H and C; counted from free tBuCOOH's O bonded to H and C; its sort is unchecked against measurements", "r²SCAN": -1.78, "HSE06": -1.8, "PBEsol": -1.82}, {"member": "amorphous SiO₂ with 4.1 OH per nm²", "note": "1s of O in tBuCOOH (which has no bond to the surface), bonded to H and C; counted from free tBuCOOH's O bonded to H and C; its sort is unchecked against measurements", "r²SCAN": -0.36, "HSE06": -0.36, "PBEsol": -0.43}, {"member": "α-cristobalite SiO₂(101) with 4.9 single silanols per nm²", "note": "1s of O in tBuCOOH (which has no bond to the surface), bonded to H and C; counted from free tBuCOOH's O bonded to H and C; its sort is unchecked against measurements", "r²SCAN": -0.46, "HSE06": -0.46, "PBEsol": -0.51}, {"member": "α-cristobalite SiO₂(101) with 2.4 OSiMe₃ and 2.4 OH per nm²", "note": "1s of O in tBuCOOH (which has no bond to the surface), bonded to H and C; counted from free tBuCOOH's O bonded to H and C; its sort is unchecked against measurements", "r²SCAN": -1.36, "HSE06": -1.36, "PBEsol": -1.42}]}, {"quantity": "shift from free tBuCOOH's C bonded to 3 H and C, in eV", "methods_and_checks": ["Plane-wave PAW DFT in VASP 6.6.1, as the difference of total energies with and without a core hole, corrected on a surface for the hole's periodic images. Each functional takes the same structure, which r²SCAN+rVV10 in our DFT code relaxed, mostly from a learned potential's proposal. Each element's binding energies are tied to one measured line, so the functionals' agreement on their size shows little, and it's their changes between members that test them. The runs have a frozen core, and on our test molecules r²SCAN's 2p shifts of Al, Si, P and S were on average 6 to 7% larger than all-electron PySCF's, by up to 0.6 eV, and some metals' were off by as large a share or more. A small shift whose initial- and final-state parts nearly cancel can be off by a larger one. A member with unlike atoms of an element gives the sort that its note names. Unless the quantity names an element, that atom can be of another element from one member to the next, as the one that binds comes first. Outside metals each face has its own zero, its vacuum level, so a change of binding energy between faces includes that of their potentials, and spectra wouldn't show it as it stands. Members can differ in their site and coverage, and their own records have the known errors."], "members": [{"member": "bare Cu(111)", "note": "1s of C in tBuCOOH, bonded to 3 H and C; counted from free tBuCOOH's C bonded to 3 H and C; its own record has a doubt; its sort is unchecked against measurements. With a hole in every cell the work function is under 2 eV, so the species probably draws too many electrons. Of its like atoms that share a line, only the one with the hole gives the shift. They differ in the gas, so a step to another member can include a change of atom.", "r²SCAN": -0.74, "RPBE": -0.86, "PBEsol": -0.79}, {"member": "bare Co(0001)", "note": "1s of C in tBuCOOH, bonded to 3 H and C; counted from free tBuCOOH's C bonded to 3 H and C; its own record has a doubt; its sort is unchecked against measurements. With a hole in every cell the work function is under 2 eV, so the species probably draws too many electrons. Of its like atoms that share a line, only the one with the hole gives the shift. They differ in the gas, so a step to another member can include a change of atom.", "r²SCAN": 0.3, "RPBE": 0.03, "PBEsol": 0.21}, {"member": "bare Ru(0001)", "note": "1s of C in tBuCOOH, bonded to 3 H and C; counted from free tBuCOOH's C bonded to 3 H and C; its own record has a doubt; its sort is unchecked against measurements. With a hole in every cell the work function is under 2 eV, so the species probably draws too many electrons. Of its like atoms that share a line, only the one with the hole gives the shift. They differ in the gas, so a step to another member can include a change of atom.", "r²SCAN": 0.02, "RPBE": -0.14, "PBEsol": -0.03}, {"member": "Ru(0001), with a quarter layer of O in hcp hollows (2×2)", "note": "1s of C in tBuCOOH, bonded to 3 H and C; counted from free tBuCOOH's C bonded to 3 H and C (the mean of 3 such atoms, at 290.60 eV in r²SCAN, which lie from 290.44 to 290.69); its own record has a doubt; its sort is unchecked against measurements. With a hole in every cell the work function is under 2 eV, so the species probably draws too many electrons.", "r²SCAN": 0.09, "RPBE": -0.03, "PBEsol": 0.06}, {"member": "bare Mo(110)", "note": "1s of C in tBuCOOH, bonded to 3 H and C; counted from free tBuCOOH's C bonded to 3 H and C (the mean of 3 such atoms, at 290.60 eV in r²SCAN, which lie from 290.44 to 290.69); its sort is unchecked against measurements", "r²SCAN": -1.44, "RPBE": -1.54, "PBEsol": -1.4}, {"member": "Mo(110), with half a layer of O in threefold hollows (2×1)", "note": "1s of C in tBuCOOH, bonded to 3 H and C; counted from free tBuCOOH's C bonded to 3 H and C; its own record has a doubt; its sort is unchecked against measurements. With a hole in every cell the work function is under 2 eV, so the species probably draws too many electrons. Of its like atoms that share a line, only the one with the hole gives the shift. They differ in the gas, so a step to another member can include a change of atom.", "r²SCAN": 0.03, "RPBE": -0.11, "PBEsol": -0.02}, {"member": "bare TiN(100)", "note": "1s of C in tBuCOOH, bonded to 3 H and C; the mean of 1 at -1.76 and 2 at -1.99 in r²SCAN; counted from free tBuCOOH's C bonded to 3 H and C (the mean of 3 such atoms, at 290.60 eV in r²SCAN, which lie from 290.44 to 290.69); its own record has a doubt; its sort is unchecked against measurements. With a hole in every cell the work function is under 2 eV, so the species probably draws too many electrons.", "r²SCAN": -1.92, "RPBE": -2.07, "PBEsol": -1.92}, {"member": "β-Si₃N₄(0001) with 6.0 NH₂ and 6.0 NH per nm²", "note": "1s of C in tBuCOOH (which has no bond to the surface), bonded to 3 H and C; counted from free tBuCOOH's C bonded to 3 H and C; its sort is unchecked against measurements. Of its like atoms that share a line, only the one with the hole gives the shift. They differ in the gas, so a step to another member can include a change of atom.", "r²SCAN": -1.84, "HSE06": -1.84, "PBEsol": -1.88}, {"member": "hydroxylated α-Al₂O₃(0001), with 15.3 bridging OH per nm²", "note": "1s of C in tBuCOOH (which has no bond to the surface), bonded to 3 H and C; counted from free tBuCOOH's C bonded to 3 H and C. Of its like atoms that share a line, only the one with the hole gives the shift. They differ in the gas, so a step to another member can include a change of atom.", "r²SCAN": -0.93, "HSE06": -0.92, "PBEsol": -0.97}, {"member": "hydroxylated monoclinic HfO₂(-111), with 2.3 terminal OH and 2.3 bridging OH per nm²", "note": "1s of C in tBuCOOH, bonded to 3 H and C; counted from free tBuCOOH's C bonded to 3 H and C (the mean of 3 such atoms, at 290.60 eV in r²SCAN, which lie from 290.44 to 290.69); its sort is unchecked against measurements", "r²SCAN": -0.67, "HSE06": -0.65, "PBEsol": -0.74}, {"member": "amorphous SiO₂ with 4.1 OH per nm²", "note": "1s of C in tBuCOOH (which has no bond to the surface), bonded to 3 H and C; counted from free tBuCOOH's C bonded to 3 H and C; its sort is unchecked against measurements. Of its like atoms that share a line, only the one with the hole gives the shift. They differ in the gas, so a step to another member can include a change of atom.", "r²SCAN": -0.58, "HSE06": -0.59, "PBEsol": -0.63}, {"member": "α-cristobalite SiO₂(101) with 4.9 single silanols per nm²", "note": "1s of C in tBuCOOH (which has no bond to the surface), bonded to 3 H and C; counted from free tBuCOOH's C bonded to 3 H and C; its sort is unchecked against measurements. Of its like atoms that share a line, only the one with the hole gives the shift. They differ in the gas, so a step to another member can include a change of atom.", "r²SCAN": -0.11, "HSE06": -0.1, "PBEsol": -0.15}, {"member": "α-cristobalite SiO₂(101) with 2.4 OSiMe₃ and 2.4 OH per nm²", "note": "1s of C in tBuCOOH (which has no bond to the surface), bonded to 3 H and C; counted from free tBuCOOH's C bonded to 3 H and C; its sort is unchecked against measurements. Of its like atoms that share a line, only the one with the hole gives the shift. They differ in the gas, so a step to another member can include a change of atom.", "r²SCAN": -0.83, "HSE06": -0.83, "PBEsol": -0.88}], "agreement": {"margin": 0.1, "all methods": {"on_each_member's_sign": {"agree": 8, "disagree": 0, "too_close_to_tell": 5}, "on_each_pair's_order": {"agree": 69, "disagree": 0, "too_close_to_tell": 9}}, "PBEsol against r²SCAN": {"on_each_member's_sign": {"agree": 10, "disagree": 0, "too_close_to_tell": 3}, "on_each_pair's_order": {"agree": 70, "disagree": 0, "too_close_to_tell": 8}, "mean_difference": -0.04, "mean_absolute_difference_as_percent_of_the_mean_size": 6.3}, "RPBE against r²SCAN": {"on_each_member's_sign": {"agree": 3, "disagree": 0, "too_close_to_tell": 4}, "on_each_pair's_order": {"agree": 17, "disagree": 0, "too_close_to_tell": 4}, "mean_difference": -0.151, "mean_absolute_difference_as_percent_of_the_mean_size": 23.3, "mean_absolute_difference_in_changes_between_members_as_percent_of_their_mean_size": 5.9}, "HSE06 against r²SCAN": {"on_each_member's_sign": {"agree": 5, "disagree": 0, "too_close_to_tell": 1}, "on_each_pair's_order": {"agree": 13, "disagree": 0, "too_close_to_tell": 2}, "mean_difference": 0.005, "mean_absolute_difference_as_percent_of_the_mean_size": 1.0, "mean_absolute_difference_in_changes_between_members_as_percent_of_their_mean_size": 1.9}}}, {"quantity": "shift from free tBuCOOH's C bonded to 4 C, in eV", "methods_and_checks": ["Plane-wave PAW DFT in VASP 6.6.1, as the difference of total energies with and without a core hole, corrected on a surface for the hole's periodic images. Each functional takes the same structure, which r²SCAN+rVV10 in our DFT code relaxed, mostly from a learned potential's proposal. Each element's binding energies are tied to one measured line, so the functionals' agreement on their size shows little, and it's their changes between members that test them. The runs have a frozen core, and on our test molecules r²SCAN's 2p shifts of Al, Si, P and S were on average 6 to 7% larger than all-electron PySCF's, by up to 0.6 eV, and some metals' were off by as large a share or more. A small shift whose initial- and final-state parts nearly cancel can be off by a larger one. A member with unlike atoms of an element gives the sort that its note names. Unless the quantity names an element, that atom can be of another element from one member to the next, as the one that binds comes first. Outside metals each face has its own zero, its vacuum level, so a change of binding energy between faces includes that of their potentials, and spectra wouldn't show it as it stands. Members can differ in their site and coverage, and their own records have the known errors."], "members": [{"member": "bare Cu(111)", "note": "1s of C in tBuCOOH, bonded to 4 C; counted from free tBuCOOH's C bonded to 4 C; its own record has a doubt; its sort is unchecked against measurements. With a hole in every cell the work function is under 2 eV, so the species probably draws too many electrons.", "r²SCAN": -0.45, "RPBE": -0.58, "PBEsol": -0.52}, {"member": "bare Co(0001)", "note": "1s of C in tBuCOOH, bonded to 4 C; counted from free tBuCOOH's C bonded to 4 C; its own record has a doubt; its sort is unchecked against measurements. With a hole in every cell the work function is under 2 eV, so the species probably draws too many electrons.", "r²SCAN": -0.21, "RPBE": -0.31, "PBEsol": -0.19}, {"member": "bare Ru(0001)", "note": "1s of C in tBuCOOH, bonded to 4 C; counted from free tBuCOOH's C bonded to 4 C; its own record has a doubt; its sort is unchecked against measurements. With a hole in every cell the work function is under 2 eV, so the species probably draws too many electrons.", "r²SCAN": -0.4, "RPBE": -0.49, "PBEsol": -0.42}, {"member": "Ru(0001), with a quarter layer of O in hcp hollows (2×2)", "note": "1s of C in tBuCOOH, bonded to 4 C; counted from free tBuCOOH's C bonded to 4 C; its own record has a doubt; its sort is unchecked against measurements. With a hole in every cell the work function is under 2 eV, so the species probably draws too many electrons.", "r²SCAN": -0.48, "RPBE": -0.54, "PBEsol": -0.48}, {"member": "bare Mo(110)", "note": "1s of C in tBuCOOH, bonded to 4 C; counted from free tBuCOOH's C bonded to 4 C; its sort is unchecked against measurements", "r²SCAN": -1.26, "RPBE": -1.33, "PBEsol": -1.17}, {"member": "Mo(110), with half a layer of O in threefold hollows (2×1)", "note": "1s of C in tBuCOOH, bonded to 4 C; counted from free tBuCOOH's C bonded to 4 C; its own record has a doubt; its sort is unchecked against measurements. With a hole in every cell the work function is under 2 eV, so the species probably draws too many electrons.", "r²SCAN": -0.33, "RPBE": -0.43, "PBEsol": -0.36}, {"member": "bare TiN(100)", "note": "1s of C in tBuCOOH, bonded to 4 C; counted from free tBuCOOH's C bonded to 4 C; its own record has a doubt; its sort is unchecked against measurements. With a hole in every cell the work function is under 2 eV, so the species probably draws too many electrons.", "r²SCAN": -2.35, "RPBE": -2.42, "PBEsol": -2.32}, {"member": "β-Si₃N₄(0001) with 6.0 NH₂ and 6.0 NH per nm²", "note": "1s of C in tBuCOOH (which has no bond to the surface), bonded to 4 C; counted from free tBuCOOH's C bonded to 4 C; its sort is unchecked against measurements", "r²SCAN": -1.74, "HSE06": -1.74, "PBEsol": -1.78}, {"member": "hydroxylated α-Al₂O₃(0001), with 15.3 bridging OH per nm²", "note": "1s of C in tBuCOOH (which has no bond to the surface), bonded to 4 C; counted from free tBuCOOH's C bonded to 4 C", "r²SCAN": -1.12, "HSE06": -1.11, "PBEsol": -1.16}, {"member": "hydroxylated monoclinic HfO₂(-111), with 2.3 terminal OH and 2.3 bridging OH per nm²", "note": "1s of C in tBuCOOH, bonded to 4 C; counted from free tBuCOOH's C bonded to 4 C; its sort is unchecked against measurements", "r²SCAN": -0.58, "HSE06": -0.56, "PBEsol": -0.64}, {"member": "amorphous SiO₂ with 4.1 OH per nm²", "note": "1s of C in tBuCOOH (which has no bond to the surface), bonded to 4 C; counted from free tBuCOOH's C bonded to 4 C; its sort is unchecked against measurements", "r²SCAN": -0.33, "HSE06": -0.34, "PBEsol": -0.39}, {"member": "α-cristobalite SiO₂(101) with 4.9 single silanols per nm²", "note": "1s of C in tBuCOOH (which has no bond to the surface), bonded to 4 C; counted from free tBuCOOH's C bonded to 4 C; its sort is unchecked against measurements", "r²SCAN": -0.06, "HSE06": -0.06, "PBEsol": -0.11}, {"member": "α-cristobalite SiO₂(101) with 2.4 OSiMe₃ and 2.4 OH per nm²", "note": "1s of C in tBuCOOH (which has no bond to the surface), bonded to 4 C; counted from free tBuCOOH's C bonded to 4 C; its sort is unchecked against measurements", "r²SCAN": -0.76, "HSE06": -0.76, "PBEsol": -0.81}], "agreement": {"margin": 0.1, "all methods": {"on_each_member's_sign": {"agree": 12, "disagree": 0, "too_close_to_tell": 1}, "on_each_pair's_order": {"agree": 68, "disagree": 0, "too_close_to_tell": 10}}, "PBEsol against r²SCAN": {"on_each_member's_sign": {"agree": 12, "disagree": 0, "too_close_to_tell": 1}, "on_each_pair's_order": {"agree": 68, "disagree": 0, "too_close_to_tell": 10}, "mean_difference": -0.0215, "mean_absolute_difference_as_percent_of_the_mean_size": 5.6, "mean_absolute_difference_in_changes_between_members_as_percent_of_their_mean_size": 6.9}, "RPBE against r²SCAN": {"on_each_member's_sign": {"agree": 7, "disagree": 0}, "on_each_pair's_order": {"agree": 17, "disagree": 0, "too_close_to_tell": 4}, "mean_difference": -0.0886, "mean_absolute_difference_as_percent_of_the_mean_size": 11.3, "mean_absolute_difference_in_changes_between_members_as_percent_of_their_mean_size": 3.6}, "HSE06 against r²SCAN": {"on_each_member's_sign": {"agree": 5, "disagree": 0, "too_close_to_tell": 1}, "on_each_pair's_order": {"agree": 15, "disagree": 0}, "mean_difference": 0.00333, "mean_absolute_difference_as_percent_of_the_mean_size": 0.9, "mean_absolute_difference_in_changes_between_members_as_percent_of_their_mean_size": 1.6}}}, {"quantity": "shift from the substrate's own line, of a surface atom that the species has changed, in eV", "methods_and_checks": ["Plane-wave PAW DFT in VASP 6.6.1, as the difference of total energies with and without a core hole, corrected on a surface for the hole's periodic images. Each functional takes the same structure, which r²SCAN+rVV10 in our DFT code relaxed, mostly from a learned potential's proposal. Each element's binding energies are tied to one measured line, so the functionals' agreement on their size shows little, and it's their changes between members that test them. The runs have a frozen core, and on our test molecules r²SCAN's 2p shifts of Al, Si, P and S were on average 6 to 7% larger than all-electron PySCF's, by up to 0.6 eV, and some metals' were off by as large a share or more. A small shift whose initial- and final-state parts nearly cancel can be off by a larger one. A member with unlike atoms of an element gives the sort that its note names. Unless the quantity names an element, that atom can be of another element from one member to the next, as the one that binds comes first. Outside metals each face has its own zero, its vacuum level, so a change of binding energy between faces includes that of their potentials, and spectra wouldn't show it as it stands. Members can differ in their site and coverage, and their own records have the known errors."], "members": [{"member": "bare Cu(111)", "note": "2p3/2 of surface Cu bonded to 9 Cu, and to O of the species; its sort is unchecked against measurements", "r²SCAN": -0.34, "RPBE": -0.34, "PBEsol": -0.34}, {"member": "bare Co(0001)", "note": "2p3/2 of surface Co bonded to 9 Co, and to O of the species; its own record has a doubt; its sort is unchecked against measurements", "r²SCAN": -0.17, "RPBE": -0.24, "PBEsol": -0.24}, {"member": "bare Ru(0001)", "note": "3d5/2 of surface Ru bonded to 9 Ru, and to O of the species; its sort is unchecked against measurements", "r²SCAN": -0.12, "PBEsol": -0.09}, {"member": "Ru(0001), with a quarter layer of O in hcp hollows (2×2)", "note": "3d5/2 of surface Ru bonded to 9 Ru, and to O of the species; its sort is unchecked against measurements", "r²SCAN": -0.24, "RPBE": -0.22, "PBEsol": -0.19}, {"member": "bare Mo(110)", "note": "3d5/2 of surface Mo bonded to 10 Mo, and to O of the species; its sort is unchecked against measurements", "r²SCAN": -0.05, "RPBE": -0.07, "PBEsol": -0.05}, {"member": "Mo(110), with half a layer of O in threefold hollows (2×1)", "note": "3d5/2 of surface Mo bonded to O and 10 Mo, and to O of the species; its sort is unchecked against measurements", "r²SCAN": 0.3, "RPBE": 0.25, "PBEsol": 0.26}, {"member": "bare TiN(100)", "note": "2p3/2 of surface Ti bonded to 5 N, and to O of the species; its sort is unchecked against measurements", "r²SCAN": 0.1, "RPBE": 0.07, "PBEsol": 0.06}, {"member": "hydroxylated monoclinic HfO₂(-111), with 2.3 terminal OH and 2.3 bridging OH per nm²", "note": "4f7/2 of surface Hf bonded to 6 O, and to O of the species; its sort is unchecked against measurements", "r²SCAN": 0.21, "HSE06": 0.23, "PBEsol": 0.19}]}, {"quantity": "O 1s binding energy from the clean face's vacuum level, in eV", "methods_and_checks": ["Plane-wave PAW DFT in VASP 6.6.1, as the difference of total energies with and without a core hole, corrected on a surface for the hole's periodic images. Each functional takes the same structure, which r²SCAN+rVV10 in our DFT code relaxed, mostly from a learned potential's proposal. Each element's binding energies are tied to one measured line, so the functionals' agreement on their size shows little, and it's their changes between members that test them. The runs have a frozen core, and on our test molecules r²SCAN's 2p shifts of Al, Si, P and S were on average 6 to 7% larger than all-electron PySCF's, by up to 0.6 eV, and some metals' were off by as large a share or more. A small shift whose initial- and final-state parts nearly cancel can be off by a larger one. A member with unlike atoms of an element gives the sort that its note names. Unless the quantity names an element, that atom can be of another element from one member to the next, as the one that binds comes first. Outside metals each face has its own zero, its vacuum level, so a change of binding energy between faces includes that of their potentials, and spectra wouldn't show it as it stands. Members can differ in their site and coverage, and their own records have the known errors."], "members": [{"member": "β-Si₃N₄(0001) with 6.0 NH₂ and 6.0 NH per nm²", "note": "1s of O in tBuCOOH (which has no bond to the surface), bonded to H and C; its sort is unchecked against measurements", "r²SCAN": 536.63, "HSE06": 536.61, "PBEsol": 536.62}, {"member": "hydroxylated α-Al₂O₃(0001), with 15.3 bridging OH per nm²", "note": "1s of O in tBuCOOH (which has no bond to the surface), bonded to H and C", "r²SCAN": 537.37, "HSE06": 537.35, "PBEsol": 537.35}, {"member": "hydroxylated monoclinic HfO₂(-111), with 2.3 terminal OH and 2.3 bridging OH per nm²", "note": "1s of O in tBuCOOH, bonded to C, and to Hf of the surface; its sort is unchecked against measurements", "r²SCAN": 537.28, "HSE06": 537.25, "PBEsol": 537.3}, {"member": "amorphous SiO₂ with 4.1 OH per nm²", "note": "1s of O in tBuCOOH (which has no bond to the surface), bonded to H and C; its sort is unchecked against measurements", "r²SCAN": 539.46, "HSE06": 539.48, "PBEsol": 539.4}, {"member": "α-cristobalite SiO₂(101) with 4.9 single silanols per nm²", "note": "1s of O in tBuCOOH (which has no bond to the surface), bonded to C; its sort is unchecked against measurements", "r²SCAN": 538.01, "HSE06": 537.99, "PBEsol": 538.05}, {"member": "α-cristobalite SiO₂(101) with 2.4 OSiMe₃ and 2.4 OH per nm²", "note": "1s of O in tBuCOOH (which has no bond to the surface), bonded to C; its sort is unchecked against measurements", "r²SCAN": 536.92, "HSE06": 536.91, "PBEsol": 536.96}]}, {"quantity": "C 1s binding energy from the clean face's vacuum level, in eV", "methods_and_checks": ["Plane-wave PAW DFT in VASP 6.6.1, as the difference of total energies with and without a core hole, corrected on a surface for the hole's periodic images. Each functional takes the same structure, which r²SCAN+rVV10 in our DFT code relaxed, mostly from a learned potential's proposal. Each element's binding energies are tied to one measured line, so the functionals' agreement on their size shows little, and it's their changes between members that test them. The runs have a frozen core, and on our test molecules r²SCAN's 2p shifts of Al, Si, P and S were on average 6 to 7% larger than all-electron PySCF's, by up to 0.6 eV, and some metals' were off by as large a share or more. A small shift whose initial- and final-state parts nearly cancel can be off by a larger one. A member with unlike atoms of an element gives the sort that its note names. Unless the quantity names an element, that atom can be of another element from one member to the next, as the one that binds comes first. Outside metals each face has its own zero, its vacuum level, so a change of binding energy between faces includes that of their potentials, and spectra wouldn't show it as it stands. Members can differ in their site and coverage, and their own records have the known errors."], "members": [{"member": "β-Si₃N₄(0001) with 6.0 NH₂ and 6.0 NH per nm²", "note": "1s of C in tBuCOOH (which has no bond to the surface), bonded to 2 O and C; its own record has a doubt; its sort is unchecked against measurements. Its energy was slow to settle, probably as electrons drifted into a level that the hole pulls down, so every functional's value may include some or all of that transfer. Its values, but for PBEsol's, are from a second start, which stops sooner, with less transfer of electrons, and where a transfer is real the first may be the better.", "HSE06": 292.71, "PBEsol": 292.34}, {"member": "hydroxylated α-Al₂O₃(0001), with 15.3 bridging OH per nm²", "note": "1s of C in tBuCOOH (which has no bond to the surface), bonded to 2 O and C; its own record has a doubt. Its energy was slow to settle, probably as electrons drifted into a level that the hole pulls down, so every functional's value may include some or all of that transfer. Its values, but for PBEsol's, are from a second start, which stops sooner, with less transfer of electrons, and where a transfer is real the first may be the better.", "HSE06": 293.37, "PBEsol": 292.97}, {"member": "hydroxylated monoclinic HfO₂(-111), with 2.3 terminal OH and 2.3 bridging OH per nm²", "note": "1s of C in tBuCOOH, bonded to 2 O and C; its own record has a doubt; its sort is unchecked against measurements. Its energy was slow to settle, probably as electrons drifted into a level that the hole pulls down, so every functional's value may include some or all of that transfer.", "HSE06": 294.22, "PBEsol": 293.71}, {"member": "amorphous SiO₂ with 4.1 OH per nm²", "note": "1s of C in tBuCOOH (which has no bond to the surface), bonded to 2 O and C; its own record has a doubt; its sort is unchecked against measurements. Its energy was slow to settle, probably as electrons drifted into a level that the hole pulls down, so every functional's value may include some or all of that transfer.", "HSE06": 294.99, "PBEsol": 294.56}, {"member": "α-cristobalite SiO₂(101) with 4.9 single silanols per nm²", "note": "1s of C in tBuCOOH (which has no bond to the surface), bonded to 2 O and C; its sort is unchecked against measurements", "r²SCAN": 294.72, "HSE06": 294.99, "PBEsol": 294.57}, {"member": "α-cristobalite SiO₂(101) with 2.4 OSiMe₃ and 2.4 OH per nm²", "note": "1s of C in tBuCOOH (which has no bond to the surface), bonded to 2 O and C; its sort is unchecked against measurements", "r²SCAN": 293.71, "HSE06": 293.97, "PBEsol": 293.58}]}]}